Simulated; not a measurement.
{"material": "amorphous Hf₅₁Al₄₉ oxynitride with 14% N", "nominal_atomic_percent": {"Al": 18.56, "Hf": 19.32, "N": 8.7, "O": 53.43}, "how_its_cells_were_made": "The learned potential PET-MAD-S 1.6 cooled 6 melts of about 102 atoms (starting temperature 4100 to 4400 K) at 90 to 97 K/ps, with its pressure corrected to DFT's, to 45% of their starting temperature, and then to 300 K in a few ps. VASP, in r²SCAN+rVV10 without spin, then relaxed each glass's atoms and volume at 0 K. Springs kept the hot anions from pairing. So fast a quench leaves more disorder than a real glass has, and the composition may really crystallise or unmix.", "cell": "Number 1 of 6. One cell's values scatter about the glass's.", "atoms_in_the_cell": {"Al": 19, "Hf": 20, "N": 9, "O": 55}, "structure": {"method": "A learned potential's quench, last relaxed in r²SCAN+rVV10 by our DFT code.", "cubic_cell_side_angstrom": 10.66, "positions_angstrom": {"Al": [[5.79, 2.15, 2.68], [5.51, 3.1, 8.59], [5.4, 5.52, 6.45], [3.09, 5.41, 8.23], [10.1, 6.84, 5.79], [3.83, 8.4, 6.6], [8.15, 4.52, 5.79], [8.68, 2.64, 8.54], [10.04, 7.87, 0.7], [7.15, 8.29, 9.92], [6.56, 9.95, 3.11], [6.77, 4.74, 3.43], [4.9, 9.05, 1.09], [7.7, 7.21, 3.31], [5.57, 6.08, 1.03], [3.99, 0.36, 7.06], [8.76, 10.04, 4.64], [10.5, 10.35, 2.61], [4.33, 7.74, 4.01]], "Hf": [[3.6, 0.13, 3.61], [10.12, 5.37, 2.45], [8.19, 0.35, 0.77], [8.93, 9.88, 7.95], [1.01, 1.19, 8.09], [2.23, 6.47, 1.09], [0.4, 2.14, 0.45], [0.64, 3.98, 5.56], [3.5, 3.03, 6.13], [1.39, 8.1, 4.03], [8.57, 6.39, 8.13], [7.91, 3.68, 0.36], [1.34, 8.15, 8.03], [8.8, 2.38, 3.28], [3.23, 3.84, 2.56], [3.45, 1.59, 0.25], [6.75, 8.36, 6.26], [7.06, 1.72, 5.8], [1.96, 9.55, 0.61], [0.27, 4.92, 9.64]], "N": [[5.06, 7.19, 5.68], [8.93, 7.96, 6.74], [7.42, 8.76, 4.25], [7.35, 3.29, 4.51], [4.01, 1.7, 2.3], [7.33, 2.08, 1.64], [4.82, 9.21, 2.98], [1.56, 0.68, 10.24], [9.79, 5.13, 6.4]], "O": [[6.06, 0.85, 3.96], [10.43, 1.42, 2.23], [1.52, 5.04, 2.35], [7.06, 2.73, 9.29], [3.95, 10.31, 0.26], [0.04, 6.51, 8.43], [3.1, 8.92, 4.95], [0.99, 7.68, 6.06], [6.61, 5.1, 0.08], [0.01, 6.54, 4.11], [7.72, 10.32, 6.39], [0.57, 2.95, 9.12], [2.26, 5.44, 9.77], [4.9, 4.22, 5.43], [8.49, 10.64, 2.83], [2.47, 3.51, 4.43], [0.12, 6.2, 0.55], [9.47, 1.14, 7.97], [7.86, 5.86, 4.46], [1.05, 8.3, 10.06], [10.42, 9.52, 4.18], [3.6, 1.03, 5.4], [9.11, 1.84, 10.33], [8.78, 7.58, 9.98], [8.95, 4.46, 9.11], [8.2, 4.46, 2.29], [3.16, 7.13, 7.76], [10.06, 3.94, 0.77], [5.85, 7.72, 0.29], [7.76, 9.98, 9.63], [0.27, 9.86, 7.9], [8.88, 1.17, 4.91], [2.98, 1.66, 7.81], [5.34, 3.87, 2.81], [8.96, 7.17, 2.07], [1.8, 10.26, 2.68], [2.23, 4.51, 6.94], [5.18, 9.67, 6.74], [2.14, 2.98, 1.03], [3.38, 8.07, 0.83], [0.92, 8.02, 1.94], [3.95, 5.4, 1.28], [4.51, 2.79, 9.93], [0.8, 2.24, 6.34], [10.24, 3.74, 3.82], [6.85, 7.76, 8.28], [2.93, 6.95, 3.31], [5.37, 1.95, 7.13], [2.83, 9.64, 7.54], [8.05, 3.03, 6.92], [4.7, 4.67, 7.96], [7.1, 5.52, 6.92], [6.54, 9.96, 1.28], [10.0, 9.74, 0.97], [6.16, 6.42, 2.71]]}}, "density": {"method": "The volume that VASP's r²SCAN+rVV10 gave after the learned potential's quench.", "known_error": "It was 4% from the measured density (root mean square) in 45 oxide glasses and dense films.", "g_per_cm3": 6.97}, "thermal_conductivity": {"method": "Calculated by the harmonic theory of Allen and Feldman, in r²SCAN+rVV10 without spin, by our plane-wave PAW DFT code. That relaxed the cell's atoms again at its volume, to 0.003 eV/Å, and found its force constants by perturbation theory, at 500 eV and Γ. They were interpolated to 4×4×4 wavevectors, with the long-ranged forces of the Born charges. A mode's diffusivity sums its couplings to the others by the heat flux, and we gave that sum's delta function a Gaussian's standard deviation of 1.3 meV, which is four spacings of the lower half of the modes. The modes have Bose–Einstein statistics, and the structure is frozen at every temperature. Anharmonicity, the long free paths of sound waves, any electrons' heat and a film's interfaces are left out.", "known_error": "It usually reads low, and it failed its check on films. For about 55 bulk oxide glasses at room temperature, it gave a median 0.8 of the measured value, and 0.65 to 1.1 for eight in ten. About a quarter of those were measured as diffusivities, which we multiplied by our own heat capacities. For 19 oxide and nitride films the median was 0.8 too, but that range was 0.5 to 1.6, and it predicted the changes between one laboratory's films no better than assuming none. In–Zn and In–Ga–Zn oxides read 0.45 to 0.75, and no oxide of Hf or Zr could be checked. Other temperatures are nearly unchecked, and the cold values can be much lower still, as Si₃N₄'s was at 100 K.", "at_300_k_w_per_m_k": 0.861, "along_x_y_and_z_at_300_k_w_per_m_k": [0.85, 0.951, 0.782], "by_temperature_w_per_m_k": {"100 K": 0.367, "150 K": 0.535, "200 K": 0.674, "250 K": 0.781, "300 K": 0.861, "400 K": 0.966, "500 K": 1.03, "600 K": 1.06}}, "dielectric_response": {"method": "Perturbation theory in r²SCAN+rVV10 by our DFT code, on a shifted 2×2×2 mesh, with the ions' part from the harmonic modes at Γ. One soft mode can dominate that part in a cell.", "known_error": "These weren't themselves checked against measurements. In 356 oxide cells both constants were a median 2% above those of a method in VASP, whose static constant erred by about 25% against measured oxides. That one was 1.6 to 1.8 times too high for five of nine films with much La or Zr, and only 0.4 to 0.6 of the four highest measured constants, those of Nb₂O₅, SrTa₂O₆, LaLuO₃ and a bismuth borate.", "electronic_dielectric_constant": 3.99, "static_dielectric_constant": 14.7, "mean_born_charges_e": {"Al": 2.94, "Hf": 4.7, "N": -2.69, "O": -2.28}}, "run_times": ["r²SCAN+rVV10 relaxation, perturbation theory with a field and Allen–Feldman sums in our DFT code (103 atoms): 686 s on 16 vCPUs (AMD EPYC)."]}